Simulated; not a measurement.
{"formula": "KLiSO4", "space_group": "P6_3", "property": "electronic permittivity and Born charges", "method": {"name": "HSE06 perturbation theory, with the ions held, on the structure from r²SCAN", "program": "dft", "known_error": "In our tests of HSE06 on 19 crystals without moments, the electronic permittivity was typically 2% from the measured one, and at worst 35% too low."}, "notes": ["The indices and the reflectance, at normal incidence, hold well below the gap and above the vibrations, and the polarisability is by Clausius and Mossotti's relation. A single permittivity is a mean over directions, and the single index and the reflectance follow from the mean electronic permittivity. The principal indices are listed lowest first, and the birefringence is their spread.", "Tensors have x along a and y in the plane of a and b, and a Born tensor is that of the atom at its site's listed position, with a row for each direction of the field. An element's sites are numbered in the structure's order.", "The structure's stability wasn't tested in HSE06.", "The remaining notes are on the crystal's structure and ground state.", "The gap in r²SCAN is typically 20 to 30% too narrow, by our tests."], "values": {"electronic_permittivity": 2.15, "refractive_index": 1.47, "principal_refractive_indices": [1.465, 1.465, 1.466], "birefringence": 0.001, "reflectance_below_the_gap": 0.036, "electronic_polarisability_Å3_per_formula_unit": 6.51, "electronic_permittivity_tensor": [[2.15, 0, 0], [0, 2.15, 0], [0, 0, 2.15]], "born_charges_e": [{"site": "K", "mean": 1.19, "tensor": [[1.16, 0.04, 0], [-0.04, 1.16, 0], [0, 0, 1.25]]}, {"site": "Li", "mean": 1.11, "tensor": [[1.11, -0.12, 0], [0.12, 1.11, 0], [0, 0, 1.13]]}, {"site": "S", "mean": 3.39, "tensor": [[3.42, 0, 0], [0, 3.42, 0], [0, 0, 3.35]]}, {"site": "O1", "mean": -1.45, "tensor": [[-1.0, 0.01, 0], [-0.01, -1.0, 0], [0, 0, -2.36]]}, {"site": "O2", "mean": -1.42, "tensor": [[-1.37, -0.46, -0.23], [-0.5, -1.76, -0.33], [-0.27, -0.33, -1.13]]}]}, "measured": ["The measured refractive index is 1.469, for light polarised along c, by immersion in index liquids, on a powder (Swanson et al., NBS Monograph 25, Section 3, 1964).", "The measured refractive index is 1.471, for light polarised in the basal plane, by immersion in index liquids, on a powder (Swanson et al., NBS Monograph 25, Section 3, 1964).", "An index that is measured with visible or near-infrared light lies above its long-wavelength limit, and the more so the nearer the light is to the gap.", "Measured: refractive index 1.4717 (hexagonal, at 589 nm, along c).", "Measured: size of the birefringence 0.0006 (II, at 546.1 nm)."], "structure": {"cell": {"a": 5.11, "c": 8.71}, "sites": [["K", "2a", 0, 0, 0], ["Li", "2b", "1/3", "2/3", 0.1871], ["S", "2b", "1/3", "2/3", 0.7983], ["O", "2b", "1/3", "2/3", 0.9683], ["O", "6c", 0.0574, 0.3946, 0.7432]], "relaxed_in": "r²SCAN", "starting_structure": "a measured one from the Crystallography Open Database"}, "ground_state": {"method": "r²SCAN", "program": "dft", "energy_above_hull_meV_per_atom": 0, "magnetic_order": "none"}, "run_times": {"this_property": ["HSE06 single point (14 atoms, 18 k-points): 11 s on 16 vCPUs (AMD EPYC).", "HSE06 DFPT permittivity and Born charges with their ground state (14 atoms, 18 k-points, further k-points of its own for the field's response): 36 s on 16 vCPUs (AMD EPYC).", "Together these used 13 vCPU-minutes."]}}